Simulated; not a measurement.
{"formula": "Co2FeGa", "space_group": "Fm-3m", "property": "relaxed structure and ground state", "method": {"name": "PBE", "program": "dft", "in_general": "The crystal is relaxed with density functional theory in a plane-wave PAW code, using PBE, a GGA functional, with spin. DFT starts from a learned potential's guess (PET-MAD or PET-OMat) where that lies near the starting structure, and from the starting structure too where the guess goes far. A few collinear magnetic orders are tried wherever a moment survives, and the relaxation keeps the starting symmetry unless such an order lowers it. All this is at 0 K, for perfectly ordered crystals, without zero-point energy, spin–orbit coupling, a Hubbard U or long-range dispersion forces."}, "values": {"volume_Å3_per_atom": 11.69, "density_g_per_cm3": 8.64, "formation_energy_eV_per_atom": -0.224, "band_gap_eV": 0.0, "magnetic_order": "ferromagnetic", "net_spin_moment_μB_per_formula_unit": 5.02, "largest_atomic_spin_moment_μB": 2.77}, "structure": {"cell": {"a": 5.72}, "sites": [["Co", "8c", 0.25, 0.25, 0.25], ["Fe", "4a", 0, 0, 0], ["Ga", "4b", 0.5, 0.5, 0.5]], "relaxed_in": "PBE", "starting_structure": "a measured one from the Crystallography Open Database", "before_relaxation": {"space_group": "Fm-3m", "cell": {"a": 5.737}, "sites": [["Co", "8c", 0.25, 0.25, 0.25], ["Fe", "4a", 0, 0, 0], ["Ga", "4b", 0.5, 0.5, 0.5]]}}, "measured": ["Measured at an unlisted temperature: a = 5.737 Å (Buschow et al., Journal of Magnetism and Magnetic Materials 38, 1, 1983; COD 1524168). The relaxed volume is 0.9% smaller."], "notes_on_the_results": {"notes": ["Relaxed Co₂FeGa: space group Fm-3m, 4 atoms in the primitive cell, 11.69 Å³ per atom, 8.64 g/cm³", "Neighbours: Co has 4 Fe at 2.48 Å, 4 Ga at 2.48 Å and 6 Co at 2.86 Å. Fe has 8 Co at 2.48 Å and 6 Ga at 2.86 Å. Ga has 8 Co at 2.48 Å and 6 Fe at 2.86 Å.", "Formation energy: −0.224 eV per atom, from ferromagnetic hcp Co (space group P6_3/mmc), ferromagnetic bcc Fe (space group Im-3m) and α-Ga (space group Cmce).", "Magnetism: ferromagnetic, with a net moment of 5.02 μB per formula unit (μ₀M = 1.251 T). The moments within atomic spheres, whose radii are about 0.4 of each atom's shortest bond and so grow with it, are Co 1.22, Fe 2.77, Ga −0.04 μB.", "This is the lowest state found from nine collinear starts. On the structure relaxed from parallel spins, rougher runs with fewer k-points give the states these energies in meV per Co or Fe atom, by the share of pairs that are opposed: parallel, 0; 1/4 of Co–Fe at 2.48 Å and 1/3 of Co–Co at 2.86 Å, +119; 1/4 of Co–Fe at 2.48 Å and half of Co–Co at 2.86 Å, +141. With each relaxed and with the full k-points, the best other state of short period lies 138 meV per Co or Fe atom higher. An order that turns over less often, as with two layers up and two down, or unevenly, as with one spin in four, lies closer to parallel spins, at +119 meV per Co or Fe atom in the rougher runs, but isn't counted as the best other state. The list leaves out further states, from +165 up.", "Band gap (PBE): none, so it is a metal. Its electrons could fill whole bands, but these overlap the next by at least 1.58 eV. The density of states at the Fermi level, averaged over about 0.1 eV, is 0.26 per eV per atom. Its spin polarisation is 68%, in favour of the majority spin."]}, "run_times": {"this_calculation": ["PBE single point, 9 runs: from 5 s (4 atoms, 6×6×6 k-mesh, spin-polarised) to 27 s (16 atoms, 216 k-points, spin-polarised, light settings) on 4 vCPUs (Intel Xeon), summing to 1.8 min.", "PBE relaxation, 2 runs (4 atoms, spin-polarised): 8 s (9×9×9 k-mesh, 5 steps) and 16 s (17×17×17 k-mesh, 4 steps) on 4 vCPUs (Intel Xeon).", "PBE relaxation (8 atoms, 500 k-points, spin-polarised, 6 steps): 9 s on 16 vCPUs (AMD EPYC).", "PBE single point, 3 runs (spin-polarised, light settings): from 7 s to 20 s (both of those: 4 atoms, 9×9×9 k-mesh) on 4 vCPUs (Intel Xeon), summing to 46 s.", "PBE single point with band energies (4 atoms, 17×17×17 k-mesh, bands at 145 k-points, spin-polarised): 16 s on 4 vCPUs (Intel Xeon).", "Together these used 15 vCPU-minutes."]}}